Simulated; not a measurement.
{"material": "Fm-3m Pd(111) on Im-3m Ta(110)", "family": "joints between two conductors", "design": {"substrate": "Ta", "film": "Pd", "fit": 1}, "method": "One abrupt interface between two stoichiometric slabs in vacuum, at 0 K, with the film strained to the substrate. Indices are on the axes of each space group's standard setting. Each crystal was relaxed beforehand in r²SCAN+rVV10 in VASP. The learned potential PET-MAD ranked its faces and endings, and with D3 chose the arrangement, and but for magnetic metals and some other magnets set the film's thinning and inner displacements and each slab's far face, which DFT holds as they are. r²SCAN+rVV10 in our DFT code (PAW, 480 eV, dipole correction) relaxed up to 6 Å on each side of the interface, and the same atoms of each slab alone, for up to three pairs of endings. The values are those of the pair with the highest work of separation less the cost of its two cuts, which is the potential's less what the bare slabs gain in DFT.", "check_against_measurements": {"summary": "The works were compared with published values for 30 pairs. The 6 pairs of solid elements, whose values rest on estimated surface energies, were 0.27 J/m² off (root mean square), but the 24 of a metal on a carbide, nitride or boride, mostly measured as liquid drops and then raised by 28% (the median by which the solid metals' calculated surface energies exceed their liquids' measured surface tensions), were 1.3 J/m² too high on average, and their differences hardly beat predicting none (1.15 against 1.26 J/m²). The work functions of 41 faces, nearly all of elements, were 0.31 eV off, and 0.11 eV too low on average. Works between other compounds, and the distance, are unchecked. About a fifth of the library was added after this comparison: most of its magnets, ordered alloys and semimetals, every crystal of over 24 atoms, and those with Pr, Nd or a noble gas.", "properties": {"work of separation": {"bar": "missed, with an error in a change of 1.18 J/m², against a bar of 0.45 and 1.44 for predicting no change", "least_change_taken_as_resolved": "1.45 J/m²"}, "contact potential": {"bar": "missed, with an error in a change of 0.41 eV, against a bar of 0.30 and 0.82 for predicting no change", "least_change_taken_as_resolved": "0.45 eV"}}}, "warnings": ["Nothing tests whether the two crystals would react, or whether this interface could be grown. Other faces, endings or oxygen contents can give very different values."], "substrate": {"formula": "Ta", "space_group": "Im-3m", "lattice_lengths_A": [3.294, 3.294, 3.294], "face": "(110)", "cells_in_the_ending": 1, "outer_planes_before_relaxing": "Ta, Ta at 2.3 Å", "bare_work_function_eV": 4.96}, "film": {"formula": "Pd", "space_group": "Fm-3m", "lattice_lengths_A": [3.897, 3.897, 3.897], "face": "(111)", "cells_in_the_ending": 1, "outer_planes_before_relaxing": "Pd, Pd at 2.3 Å", "note": "The lattice lengths are the unstrained crystal's, and the bare levels the strained film's.", "bare_work_function_eV": 5.37}, "fit": "6 cells of Pd(111) on 5 of Ta(110), with [10-1] along [1-13], in 38.4 Å² and 61 atoms; the film is strained by −0.4% and −2.4% in the plane and +1.6% along its normal", "values": {"work_of_separation_J_per_m2": 5.53, "shortest_distance_across_A": 2.46, "contact_potential_eV": 0.41}, "standard_errors": {}, "definitions": {"work_of_separation_J_per_m2": "The energy to part the interface into two relaxed slabs, with the film still strained.", "shortest_distance_across_A": "The shortest distance between an atom of the substrate and one of the film.", "contact_potential_eV": "The film's work function less the substrate's, on the bare faces that join."}, "search": ["the learned potential PET-MAD, with D3's dispersion, relaxed 32 placings, and has a work of separation of 5.45 J/m² for this one"], "other_endings": [], "bonding": "shortest distance across 2.46 Å (Pd–Ta, the film's atom first); contacts within 1.17 times their covalent radii and 0.7 Å of both atoms' shortest: Pd–Ta 33.9 per nm² at 2.46–2.95 Å", "structure": {"cell_A": [[0.951, 5.379, 0.0], [-6.656, 2.69, 0.0], [0.0, 0.0, 36.0]], "symbols": "Ta Ta Ta Ta Ta Ta Ta Ta Ta Ta Ta Ta Ta Ta Ta Ta Ta Ta Ta Ta Ta Ta Ta Ta Ta Pd Pd Pd Pd Pd Pd Pd Pd Pd Pd Pd Pd Pd Pd Pd Pd Pd Pd Pd Pd Pd Pd Pd Pd Pd Pd Pd Pd Pd Pd Pd Pd Pd Pd Pd Pd", "substrate_atoms": 25, "positions_from_the_learned_potential_A": [[-3.8, 2.69, 6.55], [-2.85, 4.03, 8.76], [-3.8, 2.69, 11.12], [-2.85, 4.05, 13.46], [-3.77, 2.74, 15.73], [-4.75, 5.38, 6.55], [-3.8, 6.72, 8.76], [-4.75, 5.38, 11.12], [-3.81, 6.72, 13.48], [-4.78, 5.32, 15.74], [-5.7, 8.07, 6.55], [-5.71, 4.03, 8.76], [0.95, 5.38, 11.12], [-5.71, 4.03, 13.46], [-5.69, 8.01, 15.73], [-0.95, 2.69, 6.55], [0.0, 4.03, 8.76], [-0.95, 2.69, 11.12], [-0.0, 4.03, 13.48], [-0.94, 2.68, 15.79], [-1.9, 5.38, 6.55], [-1.9, 1.34, 8.76], [-1.9, 5.38, 11.12], [-1.9, 1.35, 13.48], [-1.91, 5.42, 15.75], [-4.04, 3.38, 29.45], [-4.57, 4.86, 27.16], [-5.1, 6.35, 24.9], [-4.04, 3.34, 22.63], [-4.55, 4.81, 20.3], [-3.04, 4.42, 17.92], [-6.1, 5.17, 29.45], [0.03, 3.96, 27.16], [-0.5, 5.45, 24.9], [-6.09, 5.12, 22.64], [0.06, 3.92, 20.41], [-5.11, 6.38, 18.04], [-1.51, 4.27, 29.45], [-2.03, 5.76, 27.16], [-3.51, 1.87, 24.9], [-1.5, 4.23, 22.65], [-2.02, 5.68, 20.35], [-0.48, 5.39, 18.02], [-3.57, 6.07, 29.45], [-5.05, 2.17, 27.16], [-5.57, 3.66, 24.9], [-3.56, 6.02, 22.62], [-5.02, 2.13, 20.33], [-3.48, 1.7, 18.04], [-5.63, 7.86, 29.45], [-0.45, 1.28, 27.16], [-0.98, 2.76, 24.9], [-5.61, 7.81, 22.65], [-0.41, 1.19, 20.38], [-5.54, 3.67, 17.9], [-1.98, 1.58, 29.45], [-2.51, 3.07, 27.16], [-3.04, 4.56, 24.9], [-1.98, 1.54, 22.64], [-2.52, 3.01, 20.39], [-0.96, 2.7, 18.24]], "relaxed_positions_A": [[-3.8, 2.69, 6.55], [-2.85, 4.03, 8.76], [-3.8, 2.69, 11.12], [-2.85, 4.04, 13.41], [-3.78, 2.73, 15.72], [-4.75, 5.38, 6.55], [-3.8, 6.72, 8.76], [-4.75, 5.38, 11.12], [-3.8, 6.72, 13.42], [-4.77, 5.34, 15.72], [-5.7, 8.07, 6.55], [-5.71, 4.03, 8.76], [0.95, 5.38, 11.12], [-5.71, 4.02, 13.41], [-5.7, 8.03, 15.72], [-0.95, 2.69, 6.55], [0.0, 4.03, 8.76], [-0.95, 2.69, 11.12], [-0.0, 4.02, 13.43], [-0.95, 2.68, 15.75], [-1.9, 5.38, 6.55], [-1.9, 1.34, 8.76], [-1.9, 5.38, 11.12], [-1.9, 1.35, 13.43], [-1.91, 5.41, 15.73], [-4.0, 3.37, 29.44], [-4.52, 4.85, 27.15], [-5.05, 6.34, 24.89], [-4.03, 3.34, 22.61], [-4.56, 4.82, 20.29], [-3.05, 4.44, 17.91], [-6.06, 5.16, 29.44], [0.07, 3.96, 27.15], [-0.45, 5.45, 24.89], [-6.08, 5.13, 22.62], [0.04, 3.92, 20.38], [-5.11, 6.38, 18.02], [-1.46, 4.27, 29.44], [-1.99, 5.75, 27.15], [-3.47, 1.86, 24.89], [-1.49, 4.23, 22.64], [-2.03, 5.69, 20.35], [-0.48, 5.4, 18.0], [-3.52, 6.06, 29.44], [-5.0, 2.16, 27.15], [-5.53, 3.65, 24.89], [-3.55, 6.03, 22.61], [-5.03, 2.14, 20.3], [-3.48, 1.73, 18.03], [-5.58, 7.85, 29.44], [-0.4, 1.27, 27.15], [-0.93, 2.76, 24.89], [-5.6, 7.82, 22.62], [-0.43, 1.21, 20.36], [-5.55, 3.66, 17.89], [-1.94, 1.58, 29.44], [-2.46, 3.06, 27.15], [-2.99, 4.55, 24.89], [-1.97, 1.54, 22.62], [-2.52, 3.02, 20.36], [-0.97, 2.71, 18.21]], "largest_force_eV_per_A": 0.03}, "run_times": ["structure search with the learned potential PET-MAD and D3 (61 atoms): 80 s on 16 vCPUs (AMD EPYC).", "r²SCAN+rVV10 relaxation of a slab in our DFT code, 3 runs (25 to 61 atoms): 30 to 139 s each on 16 vCPUs (AMD EPYC, Intel Xeon).", "r²SCAN+rVV10 single point of a slab in our DFT code, 3 runs (25 to 61 atoms): 19 to 211 s each on 16 vCPUs (AMD EPYC, Intel Xeon)."]}